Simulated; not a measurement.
{"formula": "Ba3CdIrO6", "space_group": "R-3c", "property": "Mössbauer parameters", "of": {"nucleus": "193Ir"}, "method": {"name": "r²SCAN", "program": "dft", "known_error": "These runs use the DFT code's usual PAW data, as the ground state did."}, "notes": ["The hyperfine field rests on the calculated magnetic order, leaves out its orbital and dipolar parts, which can be as large, and isn't given as a value. It has hardly been tested at this nucleus, and may be several times off.", "Spin–orbit coupling is left out, which can move the gradients at and beside Ir. In our tests it moved some heavy elements' by next to nothing, and Bi's in Bi₂Se₃ by over half.", "The gradients are those of the magnetic state, whose order, uneven filling of the orbitals or slight distortion can give a site a gradient or an asymmetry that the structure's symmetry forbids.", "The gradient at Ir depends on how its open d shell is filled, which spin–orbit coupling, left out here, can change. In our tests on four salts of Fe with nearly degenerate d orbitals, the splittings were mostly 1.6 to 3 times too large.", "The remaining notes are on the crystal's structure and ground state.", "The magnetic orders were compared without spin–orbit coupling, which is strong on Ir, and can change which is lowest.", "r²SCAN can choose the wrong magnetic order, or give one to a crystal that really has none."], "caution": "The crystal's structure or ground state is in some doubt; see the notes after the results.", "values": {"sites": {"Ir": {"isomer_shift_mm_per_s": -0.89, "quadrupole_splitting_mm_per_s": -4.24, "Vzz_1e21_V_per_m2": -27.2, "asymmetry": 0.23, "Vzz_axis": "at 67° to its shortest bond (to O)", "contact_hyperfine_field_T": null}}}, "structure": {"cell": {"a": 10.135, "c": 11.968}, "sites": [["Ba", "18e", 0.3603, 0, 0.25], ["Cd", "6a", 0, 0, 0.25], ["Ir", "6b", 0, 0, 0], ["O", "36f", 0.0162, 0.1658, 0.3945]], "relaxed_in": "r²SCAN", "starting_structure": "a guess, made by putting other elements into another crystal's structure, and relaxing or resizing it with learned potentials"}, "ground_state": {"method": "r²SCAN", "program": "dft", "energy_above_hull_meV_per_atom": 0, "magnetic_order": "ferromagnetic", "kind_of_order_is_decided_in_this_method": false}, "notes_on_the_results": {"notes": ["The parameters are for atoms at rest. Velocities are for the γ ray of 73 keV. The splitting has the sign of eQVzz, for the ground level's tabulated quadrupole moment Q of +751 mb (Stone, IAEA, INDC(NDS)-0833, 2021).", "At Ir the calculation gives a contact hyperfine field of −27.4 T, counted as positive along the crystal's net spin moment.", "By Löwdin's projections in the DFT code, Ir's d orbitals hold 7.06 electrons, and dxy + dx²−y² − (dxz + dyz)/2 − dz² is −0.39, with z along the axis of Vzz. These counts move charge from anions to cations, so they compare only between sites with like neighbours, and to about 0.03 electron. A positive imbalance makes Vzz more positive, but uneven p orbitals, which aren't counted, often outweigh it.", "The isomer shift is against Ir metal, from the density at the nucleus by a straight line that is fitted to the measured shifts of 7 sites. So few sites make the known error itself unsure, and five of them are complex ions, which we calculated in salts of our own choice.", "The remaining notes are on the crystal's structure and ground state.", "The magnetic order is undecided, since the lowest states are too close to rank with confidence.", "A distortion to a lower symmetry strains the crystal by up to 0.8% and shifts atoms by up to 0.04 Å, which is averaged out in the structure that is given.", "Without a U, the gap in r²SCAN of a compound with moments on an open d shell can be several times too narrow.", "We don't give the band gap with spin–orbit coupling, which is in doubt."]}, "run_times": {"this_property": ["r²SCAN single point with electric field gradients (22 atoms, 540 k-points, spin-polarised): 2.2 min on 16 vCPUs (Intel Xeon).", "r²SCAN single point with electric field gradients on a coarser k-mesh as a check (22 atoms, 250 k-points, spin-polarised): 2.0 min on 16 vCPUs (Intel Xeon).", "r²SCAN single point (22 atoms, 250 k-points, spin-polarised): 2.3 min on 16 vCPUs (Intel Xeon).", "Together these used 1.7 vCPU-hours."]}}